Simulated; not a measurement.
{"formula": "Sc3Mg2Al", "space_group": "P-3m1", "property": "optical response and colour of a metal", "method": {"name": "r²SCAN", "program": "dft", "known_error": "In our tests on 21 metals, its reflectance near 633 nm missed the measured one by 4 percentage points in the median, but by 19 to 28 in copper, TiN and AuAl₂, and in an earlier test by 38 in VN."}, "notes": ["The spectrum is that of independent particles, without local fields or spin–orbit coupling. The free electrons' damping isn't calculated, but taken as 0.1 eV. The transitions between bands are smeared by 0.1 eV, and their lifetimes, which would smooth peaks and dips, are left out.", "A reflectance is a flat surface's at normal incidence, and the colour is that of its mirror reflection in daylight. They and ε are means over polarisations. The film is free-standing and has that mean ε, and the sunlight is AM1.5G. The sphere is far smaller than the wavelength, and a value for a range is a mean over photon energy.", "The lowest plasmon is taken as the first energy at which ε₁ rises through zero with an ε₂ under 2, or under 5 if that zero is sharp. The strongest peak of energy loss can lie far higher. Over 8 eV ε₁ often grazes zero, so the plasmon can be many eV wide, and another zero could have counted. Its energy hasn't been tested against measurement."], "structure": {"cell": {"a": 4.96, "c": 6.09}, "sites": [["Sc", "1a", 0, 0, 0], ["Sc", "2d", "1/3", "2/3", 0.3422], ["Mg", "2d", "1/3", "2/3", 0.8419], ["Al", "1b", 0, 0, 0.5]], "relaxed_in": "r²SCAN", "starting_structure": "a guess, made by putting other elements into a known structure and scaling its cell"}, "values": {"unscreened_plasma_energy_of_free_electrons_eV": 3.73, "polarisation_of_plasmon_and_onset": "none, as they are those of the mean ε", "lowest_plasmon_eV": 12.8, "interband_onset_eV": null, "reflectance_percent": {"450 nm": 52, "550 nm": 58, "633 nm": 58, "650 nm": 58}, "permittivity_at_633_nm": {"ε1": -3.9, "ε2": 21}, "interband_ε2": {"0.5 eV": 15, "0.75 eV": 15, "1 eV": 16, "1.25 eV": 23, "1.5 eV": 30, "2 eV": 20, "3 eV": 10, "5 eV": 8.3}, "plasmonic_quality_−ε1/ε2_at_633_nm": 0.19, "colour_CIELAB": {"L*": 80, "a*": -1, "b*": 5, "C*": 5}, "sunlight_absorbed_by_an_opaque_piece_percent": 44, "daylight_through_a_10_nm_film_percent": 26, "width_of_hyperbolic_range_eV": 0.0, "absorption_of_a_small_sphere_in_water_um2_per_um3": {"400 to 700 nm": 20, "700 to 1350 nm": 4.9}, "mean_interband_ε2_from_800_to_2500_nm": 19}, "ground_state": {"method": "r²SCAN", "program": "dft", "energy_above_hull_meV_per_atom": 12, "magnetic_order": "none"}, "notes_on_the_results": {"notes": ["The mean ε₁ first rises through zero at 0.86 eV, but with an ε₂ of 17 that is too damped to count as a plasmon. The lowest zero that is sharp, or has little loss, is the plasmon at 12.80 eV.", "Up to 8 eV, the mean ε₂ of the transitions between bands has local peaks of 31 at 1.5 eV and 11 at 5.7 eV. It is already over 1 at 0.3 eV, the lowest energy that is looked at, so no onset is given. A clear window, in which it stays under 1 just above the plasmon, is looked for only where the plasmon lies under 5 eV.", "At 633 nm, depending on the polarisation, it reflects 57% across c and 60% along c, a contrast of 4 points by the unrounded values.", "Between 0.5 and 5 eV, a small sphere of it in water absorbs with its most prominent peak at 3.76 eV, where its cross-section for each volume is 75 μm² per μm³ and ε is −1.8 + 4.7i for the polarisation that absorbs most. The sphere's plasmon needs ε₁ near −3.5 and a small ε₂.", "From 1.54 eV to 1.72 eV, ε₁ is negative for one polarisation and positive for another. But to count as hyperbolic it has to be larger in size than ε₂ in both, and no such range is 0.05 eV wide. Within that stretch it comes nearest at 1.61 eV, where ε is −2.2 + 27i across c and 2.4 + 29i along c."]}, "run_times": {"this_property": ["r²SCAN single point with independent-particle optics (6 atoms, 525 k-points, 82 bands, k·p interpolation between the k-points): 35 s on 4 vCPUs (AMD EPYC)."]}}